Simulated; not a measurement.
{"material": "amorphous B₄₂Al₃₉Ba₁₉ oxide", "family": "silicate glasses and oxynitrides", "design": {"base": "B", "second": "Al", "second_percent": 39, "third": "Ba", "third_percent": 19, "fourth": null, "fourth_percent": 0, "nitrogen": 0}, "nominal_atomic_percent": {"Al": 16.22, "B": 17.46, "Ba": 7.9, "O": 58.42}, "method": "One cell of this glass, which learned potentials quenched from the melt and DFT then relaxed. One cell's values scatter about the glass's. Springs kept the hot anions from pairing. So fast a quench leaves more disorder than a real glass has, and the composition may really crystallise or unmix. VASP then calculated the cells in r²SCAN+rVV10 at one k-point, without spin. A cell counts as relaxed if no force is over 0.15 eV/Å. A learned potential proposes how the ions follow a strain or a field, and directions in which it slides are pinned. That can leave one cell's modulus a fifth too high. The moduli are Voigt's averages, an upper bound. Neighbours are counted within 1.32 times the cation's usual distance to its three nearest anions, and their means are over the cations. The mean bond length averages each kind of bond's median. The formation energy is from the elements' crystals and molecules, whose runs had their own cutoff and k-meshes, with no correction. The electrons' responses are plain r²SCAN's. The spectrum is of independent electrons on a finer mesh, with the empty bands raised by HSE06's shift. Tauc's line is fitted where α is 30,000 to 200,000 per cm, and no gap is given where it ends well below the cells' lowest transitions. The index is at 633 nm, from ε∞ in a finite field, with that spectrum's dispersion.", "check_against_measurements": {"summary": "Against measurements on dense films and bulk glasses of oxides and oxynitrides, this method's mean error, and its root-mean-square error in a change, were: density 1% low and 5% (45 cases); Young's modulus 18% low and 21% (29 cases); index 1% high and 3% (34 cases); dielectric constant κ 3% low and 37% (76 cases); Tauc gap 13% low and 23% (31 cases, and 1 with no value). Over amorphous materials of all sorts, they were 1% high and 2% for 50 bond lengths, and 1% high and 13% for 53 coordination numbers. No formation energy or thermal conductivity was compared.", "properties": {"density": {"bar": "met", "least_change_taken_as_resolved": "12%"}, "Young's modulus": {"bar": "missed, with an error in a change of 21% (23% among films), against a bar of 11% and 64% for predicting no change", "least_change_taken_as_resolved": "26%"}, "refractive index": {"bar": "missed, with an error in a change of 4.1% among films, against a bar of 3.5% and 19% for predicting no change", "least_change_taken_as_resolved": "7%"}, "dielectric constant κ": {"bar": "missed, with an error in a change of 37% (45% among films), against a bar of 15% and 90% for predicting no change", "least_change_taken_as_resolved": "57%"}, "Tauc gap": {"bar": "missed, with an error in a change of 23%, against a bar of 9% and 39% for predicting no change", "least_change_taken_as_resolved": "26%"}, "mean bond length": {"bar": "missed, with an error in a change of 2.7% among films, against a bar of 2% and 22% for predicting no change", "least_change_taken_as_resolved": "4%"}, "mean coordination number": {"bar": "missed, with an error in a change of 13% (15% among films), against a bar of 10% and 69% for predicting no change", "least_change_taken_as_resolved": "17%"}}}, "atoms_in_the_cell": {"Al": 16, "B": 18, "Ba": 8, "O": 59}, "density_g_per_cm3": 3.133, "youngs_modulus_gpa": 42.719, "mean_coordination": 4.31, "mean_bond_length_angstrom": 2.014, "formation_energy_ev_per_atom": -2.962, "bulk_modulus_gpa": 42.889, "shear_modulus_gpa": 16.012, "failures": [], "structure_from_the_learned_potential": {"cubic_cell_side_angstrom": 11.229, "positions_angstrom": {"Al": [[8.982, 3.914, 9.537], [2.135, 3.165, 4.021], [2.923, 5.842, 5.691], [4.82, 1.698, 8.062], [7.903, 1.692, 1.119], [10.265, 10.116, 9.961], [2.93, 6.502, 9.502], [10.952, 10.311, 4.997], [6.066, 7.078, 9.013], [7.225, 10.173, 2.342], [7.375, 9.47, 10.33], [5.321, 0.477, 10.813], [8.547, 1.044, 4.062], [6.753, 4.2, 7.194], [0.062, 7.398, 4.828], [11.028, 4.681, 3.669]], "B": [[9.189, 8.7, 0.98], [6.91, 1.511, 6.345], [2.766, 1.844, 6.392], [4.001, 9.899, 4.025], [1.68, 3.823, 7.306], [0.42, 9.932, 7.471], [1.763, 7.89, 7.026], [1.75, 9.028, 3.76], [8.807, 3.519, 2.773], [5.653, 6.653, 6.443], [4.914, 4.557, 8.834], [2.125, 8.751, 0.276], [4.532, 11.009, 2.045], [0.353, 4.996, 9.083], [10.068, 1.493, 10.642], [2.376, 5.388, 2.768], [7.399, 4.459, 0.864], [6.056, 8.86, 4.112]], "Ba": [[4.159, 9.664, 7.98], [5.007, 7.394, 1.131], [7.926, 6.392, 3.756], [10.158, 2.433, 6.645], [11.02, 6.366, 0.565], [4.047, 3.339, 0.736], [8.176, 9.625, 6.834], [0.817, 0.701, 1.966]], "O": [[10.063, 0.259, 4.121], [7.725, 3.339, 1.876], [8.305, 3.961, 7.956], [1.178, 10.239, 4.024], [0.502, 4.257, 7.908], [2.321, 2.68, 2.388], [11.014, 10.889, 6.714], [5.745, 7.662, 3.655], [5.791, 10.155, 10.171], [0.448, 3.317, 4.507], [3.817, 11.006, 3.222], [6.489, 5.614, 6.097], [2.27, 7.606, 10.983], [9.674, 4.513, 2.509], [10.908, 0.419, 10.492], [1.513, 7.025, 5.955], [6.522, 5.315, 1.336], [1.018, 7.934, 3.455], [10.412, 5.942, 4.683], [7.258, 7.779, 10.011], [3.287, 5.649, 1.851], [4.348, 6.72, 6.095], [2.986, 2.153, 5.122], [4.26, 0.609, 1.034], [3.845, 4.845, 9.586], [7.825, 0.728, 5.626], [9.742, 2.314, 9.616], [2.649, 4.634, 6.885], [2.74, 4.98, 4.135], [2.042, 9.827, 0.883], [10.345, 5.031, 9.655], [5.138, 3.447, 8.015], [1.713, 2.46, 7.127], [6.84, 2.822, 6.063], [3.548, 0.971, 7.076], [3.11, 8.874, 3.966], [1.023, 5.304, 2.558], [6.656, 1.473, 0.03], [8.02, 9.568, 0.862], [5.544, 10.063, 1.906], [9.587, 1.68, 0.705], [1.371, 5.62, 9.694], [0.101, 9.538, 8.705], [7.718, 0.612, 2.553], [6.157, 7.687, 7.29], [6.232, 0.873, 7.36], [2.408, 7.53, 8.115], [8.869, 2.756, 3.872], [10.207, 8.957, 0.09], [5.151, 9.734, 4.776], [8.631, 10.183, 9.347], [9.17, 7.723, 1.861], [6.048, 5.342, 8.702], [4.354, 1.28, 9.645], [4.479, 7.422, 9.63], [8.02, 4.313, 10.929], [1.45, 9.232, 6.795], [7.351, 9.384, 3.913], [10.256, 8.715, 5.326]]}}, "structure_relaxed_by_dft": {"cubic_cell_side_angstrom": 11.226, "positions_angstrom": {"Al": [[8.972, 3.921, 9.521], [2.146, 3.164, 4.016], [2.917, 5.838, 5.679], [4.834, 1.706, 8.068], [7.909, 1.675, 1.122], [10.264, 10.105, 9.958], [2.925, 6.496, 9.509], [10.954, 10.315, 4.997], [6.066, 7.096, 9.006], [7.221, 10.166, 2.356], [7.368, 9.488, 10.335], [5.314, 0.484, 10.808], [8.551, 1.041, 4.064], [6.75, 4.212, 7.178], [0.052, 7.391, 4.822], [11.023, 4.678, 3.673]], "B": [[9.181, 8.704, 0.993], [6.913, 1.524, 6.35], [2.773, 1.826, 6.388], [3.983, 9.89, 4.031], [1.689, 3.81, 7.307], [0.423, 9.922, 7.468], [1.762, 7.878, 7.023], [1.74, 9.011, 3.744], [8.81, 3.516, 2.761], [5.641, 6.667, 6.436], [4.919, 4.566, 8.831], [2.132, 8.74, 0.275], [4.514, 11.0, 2.047], [0.355, 4.988, 9.09], [10.069, 1.486, 10.619], [2.38, 5.382, 2.755], [7.406, 4.46, 0.857], [6.046, 8.864, 4.132]], "Ba": [[4.13, 9.661, 7.997], [5.014, 7.399, 1.129], [7.907, 6.366, 3.758], [10.176, 2.414, 6.65], [11.013, 6.371, 0.576], [4.071, 3.336, 0.742], [8.174, 9.621, 6.837], [0.838, 0.699, 1.949]], "O": [[10.067, 0.261, 4.117], [7.736, 3.331, 1.853], [8.302, 3.962, 7.935], [1.172, 10.225, 4.013], [0.511, 4.241, 7.92], [2.322, 2.698, 2.372], [11.029, 10.897, 6.712], [5.737, 7.667, 3.668], [5.776, 10.158, 10.162], [0.461, 3.324, 4.514], [3.788, 10.992, 3.218], [6.483, 5.63, 6.089], [2.262, 7.593, 10.977], [9.675, 4.518, 2.501], [10.918, 0.416, 10.463], [1.504, 7.018, 5.943], [6.548, 5.329, 1.354], [1.0, 7.917, 3.436], [10.397, 5.934, 4.685], [7.254, 7.794, 10.011], [3.29, 5.654, 1.836], [4.332, 6.725, 6.101], [2.978, 2.133, 5.112], [4.247, 0.603, 1.028], [3.849, 4.848, 9.59], [7.843, 0.745, 5.638], [9.739, 2.322, 9.604], [2.646, 4.623, 6.865], [2.752, 4.972, 4.125], [2.069, 9.82, 0.879], [10.336, 5.035, 9.647], [5.146, 3.454, 8.009], [1.721, 2.442, 7.132], [6.808, 2.832, 6.045], [3.571, 0.966, 7.078], [3.1, 8.855, 3.965], [1.022, 5.295, 2.56], [6.656, 1.463, 0.038], [8.003, 9.567, 0.867], [5.539, 10.062, 1.925], [9.587, 1.659, 0.695], [1.374, 5.604, 9.713], [0.075, 9.508, 8.69], [7.719, 0.61, 2.56], [6.149, 7.708, 7.285], [6.254, 0.884, 7.381], [2.393, 7.502, 8.116], [8.871, 2.751, 3.86], [10.202, 8.962, 0.102], [5.135, 9.743, 4.789], [8.625, 10.198, 9.358], [9.159, 7.732, 1.886], [6.046, 5.363, 8.685], [4.358, 1.322, 9.658], [4.474, 7.424, 9.627], [8.002, 4.316, 10.905], [1.47, 9.231, 6.8], [7.347, 9.391, 3.937], [10.27, 8.718, 5.338]]}}, "run_times": ["melt and quench on the learned potential PET-MAD-S 1.6 (with VASP's single points, to correct its pressure), 6 runs (101 atoms): 6,813 to 8,080 s each on 4 vCPUs (AMD EPYC).", "r²SCAN+rVV10 relaxation in VASP, 6 runs (101 atoms): 291 to 1,175 s each on 16 vCPUs (AMD EPYC, Intel Xeon).", "r²SCAN response to a field in VASP, 4 runs (101 atoms): 963 to 2,046 s each on 16 vCPUs (AMD EPYC).", "r²SCAN response to a field in VASP (again, by damped steps, as the Born charges had missed their sum rule) (101 atoms): 2,017 s on 16 vCPUs (AMD EPYC).", "r²SCAN+rVV10 force constants in VASP, 4 runs (101 atoms): 517 to 756 s each on 16 vCPUs (AMD EPYC, Intel Xeon).", "r²SCAN+rVV10 elastic constants in VASP, 6 runs (101 atoms): 705 to 1,440 s each on 16 vCPUs (AMD EPYC, Intel Xeon).", "HSE06 levels in VASP, 4 runs (101 atoms): 145 to 214 s each on 16 vCPUs (AMD EPYC, Intel Xeon).", "r²SCAN optical spectrum in VASP, 4 runs (101 atoms): 682 to 865 s each on 16 vCPUs (AMD EPYC)."]}